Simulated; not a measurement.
{"formula": "Mg2GeSe4", "space_group": "Pnma", "property": "electric field gradients and quadrupole couplings", "method": {"name": "r²SCAN", "program": "dft", "known_error": "In our tests on 74 crystals, 83 quadrupole couplings of various elements lay typically 10% from the measured ones, and within 25% four times in five, though small ones can be far off."}, "notes": ["The gradients are for atoms at rest. Vzz is the tensor's principal value of largest size. A coupling is the size of eQVzz/h, for the isotope's tabulated quadrupole moment Q (Stone, IAEA, INDC(NDS)-0833, 2021). A site's number counts its element's sites in the structure's order.", "The remaining notes are on the crystal's structure and ground state.", "The gap in r²SCAN is typically 20 to 30% too narrow, by our tests."], "caution": "Some of these results are doubtful; see the notes after them.", "structure": {"cell": {"a": 13.503, "b": 7.856, "c": 6.341}, "sites": [["Mg", "4a", 0, 0, 0], ["Mg", "4c", 0.2312, 0.25, 0.4968], ["Ge", "4c", 0.4116, 0.25, 0.9108], ["Se", "4c", 0.0709, 0.25, 0.748], ["Se", "4c", 0.4073, 0.25, 0.2787], ["Se", "8d", 0.168, 0.5157, 0.2458]], "relaxed_in": "r²SCAN", "starting_structure": "a calculated one from the Materials Project"}, "values": {"sites": {"Mg1": {"Vzz_1e21_V_per_m2": -0.25, "asymmetry": 0.99, "isotope": "25Mg", "quadrupole_coupling_size_MHz": 1.23, "highest_NQR_line_MHz": 0.325}, "Mg2": {"Vzz_1e21_V_per_m2": 0.24, "asymmetry": 0.57, "Vzz_axis": "at 85° to its shortest bond (to Se)", "isotope": "25Mg", "quadrupole_coupling_size_MHz": 1.17, "highest_NQR_line_MHz": 0.332}, "Ge": {"Vzz_1e21_V_per_m2": -1.39, "asymmetry": 0.31, "isotope": "73Ge", "quadrupole_coupling_size_MHz": 6.61, "highest_NQR_line_MHz": 1.09}, "Se1": {"Vzz_1e21_V_per_m2": 32.4, "asymmetry": 0.32}, "Se2": {"Vzz_1e21_V_per_m2": 37.2, "asymmetry": 0.15}, "Se3": {"Vzz_1e21_V_per_m2": 32.1, "asymmetry": 0.19}}}, "ground_state": {"method": "r²SCAN", "program": "dft", "energy_above_hull_meV_per_atom": 0, "magnetic_order": "none"}, "notes_on_the_results": {"notes": ["Where the asymmetry is near 1, Vzz's sign and axis say little.", "The remaining notes are on the crystal's structure and ground state.", "Learned potentials relaxed some other structures of this formula and put them higher, and DFT didn't calculate them, so one may still be lower."]}, "run_times": {"this_property": ["r²SCAN single point with electric field gradients (28 atoms, 72 k-points): 16 s on 16 vCPUs (AMD EPYC)."]}}